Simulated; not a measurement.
{"series": "The resistance of the Σ55 (756)[11-2] symmetric tilt boundary in cubic conductors", "what_changes": "the conductor, and with it any crystal structure and the boundary's lowest form, such as which element lies on its plane", "about": "These values are gathered from the members' own records, and the series may have further members that aren't given here. A pair of members is compared in the methods that have both. The methods disagree on it if two put it in opposite orders, each by more than any stated margin, and it's otherwise too close to tell if one is within that margin. Signs are counted likewise. A percentage is null where the mean size is within the margin. Agreement between methods doesn't show that they're right.", "quantities": [{"quantity": "the specific resistance at 300 K, in fΩ m²", "methods_and_checks": [{"for": ["Cu (fcc)", "Al (fcc)", "Mo (bcc)", "Nb (bcc)", "Rh (fcc)"], "about": "Landauer transmission from plane-wave DFT, in r²SCAN, PBEsol and LAK (the meta-GGA of Lebeda, Aschebrock and Kümmel), across one flat, ordered boundary that r²SCAN relaxed from potentials' proposals. The resistance leaves out the perfect crystals' ballistic one. This method missed its lab check. As a share of what measured polycrystals show for each boundary crossed, which is itself uncertain by up to twofold, the median resistance of clean coincidence boundaries was about 90% in Al, 20% in Cu and 20% in Ni. Against less certain measurements it was about 50% in Au and 80% in Mo. Aluminium's coherent twin resisted 9 times as much as in its one measurement, in each of two programs. Earlier studies by this method missed too, as real boundaries in bulk metals resisted more than the calculated ones."}, {"for": ["Ir (fcc)", "Ta (bcc)", "W (bcc)"], "about": "Landauer transmission from plane-wave DFT, in r²SCAN, PBEsol, LAK (the meta-GGA of Lebeda, Aschebrock and Kümmel) and PBEsol+SOC (with spin–orbit coupling), across one flat, ordered boundary that r²SCAN relaxed from potentials' proposals. The resistance leaves out the perfect crystals' ballistic one. This method missed its lab check. As a share of what measured polycrystals show for each boundary crossed, which is itself uncertain by up to twofold, the median resistance of clean coincidence boundaries was about 90% in Al, 20% in Cu and 20% in Ni. Against less certain measurements it was about 50% in Au and 80% in Mo. Aluminium's coherent twin resisted 9 times as much as in its one measurement, in each of two programs. Earlier studies by this method missed too, as real boundaries in bulk metals resisted more than the calculated ones."}], "members": [{"member": "Cu (fcc)", "r²SCAN": 0.173, "PBEsol": 0.172, "LAK": 0.177}, {"member": "Al (fcc)", "r²SCAN": 0.32, "PBEsol": 0.275, "LAK": 0.332}, {"member": "Ir (fcc)", "r²SCAN": 0.464, "PBEsol": 0.454, "LAK": 0.486, "PBEsol+SOC": 0.509}, {"member": "Mo (bcc)", "note": "In the transmission's longer slab r²SCAN leaves a force of 0.12 eV/Å on a relaxed atom.", "r²SCAN": 0.787, "PBEsol": 0.758, "LAK": 0.824}, {"member": "Nb (bcc)", "note": "In the transmission's longer slab r²SCAN leaves a force of 0.12 eV/Å on a relaxed atom.", "r²SCAN": 0.496, "PBEsol": 0.484, "LAK": 0.514}, {"member": "Rh (fcc)", "r²SCAN": 0.295, "PBEsol": 0.3, "LAK": 0.289}, {"member": "Ta (bcc)", "r²SCAN": 0.596, "PBEsol": 0.557, "LAK": 0.661, "PBEsol+SOC": 0.571}, {"member": "W (bcc)", "note": "In the transmission's longer slab r²SCAN leaves a force of 0.12 eV/Å on a relaxed atom.", "r²SCAN": 1.3, "PBEsol": 1.19, "LAK": 1.58, "PBEsol+SOC": 1.4}], "agreement": {"margin": 0.02, "all methods": {"on_each_member's_sign": {"agree": 8, "disagree": 0}, "on_each_pair's_order": {"agree": 27, "disagree": 1}}, "PBEsol against r²SCAN": {"on_each_member's_sign": {"agree": 8, "disagree": 0}, "on_each_pair's_order": {"agree": 27, "disagree": 1}, "mean_difference": -0.0301, "mean_absolute_difference_as_percent_of_the_mean_size": 5.7, "mean_absolute_difference_in_changes_between_members_as_percent_of_their_mean_size": 10.1}, "LAK against r²SCAN": {"on_each_member's_sign": {"agree": 8, "disagree": 0}, "on_each_pair's_order": {"agree": 28, "disagree": 0}, "mean_difference": 0.054, "mean_absolute_difference_as_percent_of_the_mean_size": 10.0, "mean_absolute_difference_in_changes_between_members_as_percent_of_their_mean_size": 21.3}, "PBEsol+SOC against r²SCAN": {"on_each_member's_sign": {"agree": 3, "disagree": 0}, "on_each_pair's_order": {"agree": 3, "disagree": 0}, "mean_difference": 0.04, "mean_absolute_difference_as_percent_of_the_mean_size": 7.2, "mean_absolute_difference_in_changes_between_members_as_percent_of_their_mean_size": 15.0}}}]}